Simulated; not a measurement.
{"formula": "CdSiAsP", "space_group": "I2_12_12_1", "property": "point defect", "of": {"defect": "O on As's site"}, "method": {"name": "HSE06 supercell at one k-point, with the atoms held where r²SCAN left them after a search in PBEsol, and corrected for its size", "program": "VASP 6.6.1, with our DFT code for the band gap and the permittivities, and pydefect 0.10.1 for the correction", "known_error": "Twenty donors' levels were 0.13 eV from measured ones on average, but the eight deeper than 0.1 eV were 0.3 off and the worst 1.2."}, "notes": ["Charges from +1 to −1 were calculated, in a supercell of 48 atoms whose images lie 10.7 Å apart. There, at one mean-value k-point, away from Γ, VASP relaxed nine defect structures with PBEsol, and then, with r²SCAN, the best at each charge that the defect held. A relaxation stops, often at its first step in the second functional, once it is predicted to gain under 4 meV more in the first or 8 meV in the second, and that gain is counted. One that runs out of steps may have up to 50 meV left. The size correction (after Kumagai and Oba) uses a static permittivity of 12.6 to 13.2 by axis.", "Only the nearest neighbours are listed, so longer bonds may be left out.", "The remaining notes are on the crystal's structure and ground state.", "The gap in r²SCAN is typically 20 to 30% too narrow, by our tests."], "structure": {"cell": {"a": 5.766, "b": 5.846, "c": 10.705}, "sites": [["Cd", "4c", 0, 0.25, 0.1173], ["Si", "4c", 0, 0.25, 0.6208], ["As", "4a", 0.2884, 0, 0.25], ["P", "4b", 0.25, 0.5485, 0]], "relaxed_in": "r²SCAN", "starting_structure": "a calculated one, made by putting other elements into a structure from the Materials Project or the Crystallography Open Database and relaxing it with the learned potential PET-OMat"}, "values": {"host_band_gap_eV": 1.85, "stable_charges": [1, -1], "transition_levels": [{"charges": "+1/-1", "above_valence_band_eV": 1.16, "below_conduction_band_eV": 0.69}]}, "ground_state": {"method": "r²SCAN", "program": "our DFT code", "energy_above_hull_meV_per_atom": 6, "magnetic_order": "none"}, "notes_on_the_results": {"notes": ["VASP then ran HSE06 on three of the defect's structures and on the perfect cell, with the atoms held. Those are the states that were stable in r²SCAN or might become so, and the hybrid hasn't tested any other charge. The valence-band top is the perfect cell's highest level, moved by r²SCAN's step from its k-point to the true top, and the gap of 1.8 eV is HSE06's by our DFT code.", "As the Fermi level rises through the gap, the defect's charge goes from +1 to −1. (+1/−1) lies 1.16 eV above the valence-band top and 0.69 eV below the conduction-band bottom. It takes more than one electron at once (negative U), and there the charge 0 lies 0.55 eV higher.", "Counting from the valence-band top, the study from r²SCAN's energies, in the same gap, has (+1/−1) at 1.06 eV.", "At a charge of +1, it has 2 Si at 1.71 Å, where As had 2 Si at 2.35 Å and 2 Cd at 2.63 Å (of which 2 Cd are now 3.46 to 3.49 Å away), and lies 0.8 Å off the site. At a charge of −1, it has 1 Si at 1.61 Å and 2 Cd at 2.32 to 2.37 Å, where As had 2 Si at 2.35 Å and 2 Cd at 2.63 Å (of which 1 Si is now 3.13 Å away), and lies 0.9 Å off the site, and one Cd atom has moved 1.1 Å towards the defect's site."]}, "run_times": {"this_property": ["Our DFT code, r²SCAN single point (8 atoms, 72 k-points): 8 s on 4 vCPUs (AMD EPYC).", "Our DFT code, HSE06 single point with band energies (8 atoms, 75 k-points, bands at 5 k-points): 75 s on 16 vCPUs (AMD EPYC).", "Our DFT code, r²SCAN single point with band energies (8 atoms, 5×5×5 k-mesh, bands at 4 k-points): 13 s on 4 vCPUs (AMD EPYC).", "Our DFT code, r²SCAN DFPT Γ-point phonons, permittivity and Born charges with their ground state (8 atoms, 128 k-points, further k-points of its own for the field's response): 43 s on 16 vCPUs (AMD EPYC).", "pydefect, finite-size charge corrections, 10 runs: 2 to 3 s each on 4 vCPUs, summing to 25 s.", "Its runs, timed or not, include those on the perfect crystal, and the semilocal search for the defect's structures."]}}